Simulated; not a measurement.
{"formula": "RbInPaCl6", "space_group": "P-31c", "property": "electric field gradients and quadrupole couplings", "method": {"name": "r²SCAN+rVV10", "program": "dft", "known_error": "In our tests on 74 crystals, none a known magnet or with a U, 83 quadrupole couplings lay typically 10% from the measured ones, but small ones can be far off, and in four salts with nearly degenerate d orbitals Fe's Mössbauer splittings were mostly 1.6 to 3 times too large."}, "notes": ["The gradients are for atoms at rest. Vzz is the tensor's principal value of largest size. A coupling is the size of eQVzz/h, for the isotope's tabulated quadrupole moment Q (Stone, IAEA, INDC(NDS)-0833, 2021).", "Spin–orbit coupling is left out, which can move the gradients at and beside In and Pa. In our tests it moved some heavy elements' by next to nothing, and Bi's in Bi₂Se₃ by over half.", "The gradients are those of the magnetic state, whose order, uneven filling of the orbitals or slight distortion can give a site a gradient or an asymmetry that the structure's symmetry forbids. Where it makes a site's atoms differ, the largest is given. An NQR line leaves out the hyperfine field of that order, which would split it.", "The remaining notes are on the crystal's structure and ground state.", "Few compounds of Pa have been made, so a missing competing phase is likelier than usual.", "A partly filled 5f shell has several states in r²SCAN, and a calculation can end in one that is up to 0.1 eV per atom above the lowest, with another gap and another ranking of the magnetic orders.", "r²SCAN puts the filled 5f levels of protactinium too high and the empty ones too low, so the real gap may be much wider than r²SCAN's, as it was by 1.5 to 2 eV in our tests of three dioxides.", "With spin–orbit coupling a gap in r²SCAN+rVV10 is usually too narrow, so it needn't be nearer the real one than the gap without.", "r²SCAN+rVV10 can choose the wrong magnetic order, or give one to a crystal that really has none."], "caution": "The crystal's structure or ground state is in some doubt; see the notes after the results.", "values": {"sites": {"Rb": {"Vzz_1e21_V_per_m2": 2.28, "asymmetry": 0.0, "isotope": "87Rb", "quadrupole_coupling_size_MHz": 7.35, "highest_NQR_line_MHz": 3.68}, "In": {"Vzz_1e21_V_per_m2": 2.87, "asymmetry": 0.0, "isotope": "115In", "quadrupole_coupling_size_MHz": 53.6, "highest_NQR_line_MHz": 8.94}, "Pa": {"Vzz_1e21_V_per_m2": null}, "Cl": {"Vzz_1e21_V_per_m2": 3.85, "asymmetry": 0.56, "Vzz_axis": "at 18° to its shortest bond (to Pa)", "isotope": "35Cl", "quadrupole_coupling_size_MHz": 7.6, "highest_NQR_line_MHz": 3.99}}}, "structure": {"cell": {"a": 7.936, "c": 11.269}, "sites": [["Rb", "2c", "1/3", "2/3", 0.25], ["In", "2b", 0, 0, 0], ["Pa", "2d", "2/3", "1/3", 0.25], ["Cl", "12i", 0.0595, 0.3865, 0.6184]], "relaxed_in": "r²SCAN+rVV10", "starting_structure": "a calculated one from the Alexandria database"}, "ground_state": {"method": "r²SCAN+rVV10", "program": "dft", "energy_above_hull_meV_per_atom": 41, "magnetic_order": "ferromagnetic", "kind_of_order_is_decided_in_this_method": false}, "notes_on_the_results": {"notes": ["In 10²¹ V/m², Vzz comes out as +7.72 (asymmetry 0.00) at Pa. That isn't given as a value, since the f shell may be partly filled, and this calculation can't be relied on for which of its orbitals are filled.", "By Löwdin's projections, Cl's p orbital along the axis of Vzz holds 1.73 electrons, and the two across it 1.84 each on average. These counts move charge from anions to cations, so they compare only between sites with like neighbours, and to about 0.03 electron. In our tests an imbalance of under 0.2 electron followed the gradient poorly.", "The remaining notes are on the crystal's structure and ground state.", "The ground state's moments on protactinium are the spins alone, without the orbital moments that spin–orbit coupling brings. The real moments on protactinium, and their order, may be quite different, or they may vanish.", "The magnetic order is undecided, since the lowest states are too close to rank with confidence. The spins lie 7.3 Å or more apart and hardly couple, so they would be paramagnetic at all but the lowest temperatures."]}, "run_times": {"this_property": ["r²SCAN+rVV10 single point with electric field gradients (18 atoms, 81 k-points, spin-polarised): 16 s on 16 vCPUs (AMD EPYC).", "r²SCAN+rVV10 single point (18 atoms, 81 k-points, spin-polarised): 39 s on 16 vCPUs (Intel Xeon).", "Together these used 15 vCPU-minutes."]}}